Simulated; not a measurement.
{"formula": "Pd6CuZn3", "space_group": "P2_1/m", "property": "relaxed structure and formation energy", "method": {"name": "r²SCAN", "program": "dft", "known_error": "On alloys and other crystals with few anions or none in our tests, it missed measured formation enthalpies by 0.05 eV per atom and volumes by 1.5% on average. Its competing phases and elements may have used any of our builds. Put on one zero, their energies agreed within 0.13 meV per atom in nine of ten, but about one magnetic run in fifty ended in another state."}, "notes": ["A learned potential took the relaxation's first steps, and DFT finished it. No distortion of lower symmetry was looked for, except any that an order of spins or orbitals brings, so the crystal may be unstable against one.", "The hull is built from a list of measured and predicted phases of these elements, in the same method. Most of those were relaxed by a learned potential and then loosely by DFT, which in a few left the potential's cell as it was.", "In our tests the cohesive energies of 22 transition metals missed by 0.4 eV per atom on average, and a compound carries its elements' errors in proportion.", "The states at the Fermi level are averaged over about 0.1 eV.", "A label such as Pd1 counts that element's sites, in the structure's order.", "The formation energy is relative to fcc Pd (ferromagnetic in r²SCAN, unlike the real metal; the moments lower that metal by about 10 meV per Pd atom), fcc Cu and hcp Zn.", "Our list of phases has no other structure of this formula, so none was compared."], "values": {"formation_energy_eV_per_atom": -0.423, "energy_above_hull_meV_per_atom": 33, "cohesive_energy_eV_per_atom": 3.71, "band_gap_eV": 0.0, "states_at_fermi_level_per_eV_per_atom": 0.2, "unenhanced_sommerfeld_coefficient_mJ_per_K2_per_mol_of_atoms": 0.46, "density_g_per_cm3": 10.63, "volume_Å3_per_atom": 14.03, "magnetic_order": "none", "dimensions_of_bonding": 3, "is_polar": false, "nearest_neighbours_Å": {"Pd–Zn": 2.5, "Pd–Cu": 2.58, "Pd–Pd": 2.68}, "neighbours": {"Pd1": "7 Zn at 2.60 to 2.70 Å and 5 Pd at 2.74 to 3.01 Å", "Pd2 and Pd5": "4 Zn at 2.56 to 2.76 Å, 3 Cu at 2.61 to 2.66 Å and 7 Pd at 2.69 to 3.11 Å", "Pd3": "8 Pd at 2.68 to 2.74 Å, 4 Zn (2 at 2.92, 1 at 3.00 and 1 at 3.03 Å) and 2 Cu at 3.03 Å", "Pd4": "4 Zn (1 at 2.50, 2 at 2.57 and 1 at 2.64 Å), 1 Cu at 2.58 Å and 6 Pd at 2.68 to 3.01 Å", "Pd6": "5 Zn at 2.56 to 2.62 Å, 1 Cu at 2.64 Å and 7 Pd at 2.69 to 3.13 Å", "Cu": "10 Pd (8 at 2.58 to 2.66 and 2 at 3.03 Å) and 2 Cu at 3.04 Å", "Zn1": "8 Pd at 2.50 to 2.63 Å and 2 Zn at 2.99 Å", "Zn2": "11 Pd at 2.57 to 3.00 Å", "Zn3": "9 Pd (8 at 2.56 to 2.67 and 1 at 3.03 Å) and 4 Zn (2 at 2.99 and 2 at 3.04 Å)"}, "shortest_distances_of_other_pairs_Å": {"Cu–Zn": 3.06}, "lowest_mixture_of_other_formulas": [{"formula": "Pd2Zn", "space_group": "Pnma", "share_of_atoms": 0.6, "formation_energy_eV_per_atom": -0.48, "structure_is_from": "the Materials Project"}, {"formula": "Pd2CuZn", "space_group": "Fm-3m", "share_of_atoms": 0.4, "formation_energy_eV_per_atom": -0.421, "structure_is_from": "the Materials Project"}], "energy_above_that_mixture_meV_per_atom": 33}, "structure": {"cell": {"a": 7.448, "b": 4.283, "c": 9.127, "beta": 105.45}, "sites": [["Pd", "2e", 0.0388, 0.25, 0.4055], ["Pd", "2e", 0.2497, 0.25, 0.9952], ["Pd", "2e", 0.3507, 0.25, 0.301], ["Pd", "2e", 0.4308, 0.25, 0.6072], ["Pd", "2e", 0.6585, 0.25, 0.1982], ["Pd", "2e", 0.8599, 0.25, 0.809], ["Cu", "2e", 0.5512, 0.25, 0.9001], ["Zn", "2e", 0.1471, 0.25, 0.7042], ["Zn", "2e", 0.7357, 0.25, 0.5117], ["Zn", "2e", 0.9538, 0.25, 0.1027]], "relaxed_in": "r²SCAN", "before_relaxation": {"source": "a calculated one from the Alexandria database", "space_group": "P2_1/m", "cell": {"a": 7.53, "b": 4.346, "c": 9.27, "beta": 105.55}, "sites": [["Pd", "2e", 0.0391, 0.25, 0.4063], ["Pd", "2e", 0.2498, 0.25, 0.9955], ["Pd", "2e", 0.3501, 0.25, 0.3014], ["Pd", "2e", 0.4315, 0.25, 0.6077], ["Pd", "2e", 0.6577, 0.25, 0.1988], ["Pd", "2e", 0.8588, 0.25, 0.8094], ["Cu", "2e", 0.5513, 0.25, 0.9007], ["Zn", "2e", 0.1469, 0.25, 0.7048], ["Zn", "2e", 0.735, 0.25, 0.512], ["Zn", "2e", 0.9538, 0.25, 0.1033]]}}, "notes_on_the_results": {"notes": ["No lower state came from starting with parallel or opposed spins.", "Its electrons could fill whole bands, but these overlap the next by at least 1.83 eV."]}, "run_times": {"relaxation_and_ground_state": ["The learned potential PET-MAD, first guess at the structure, which DFT may not use (20 atoms): 12 s on 4 vCPUs (AMD EPYC).", "r²SCAN single point (20 atoms, 36 k-points, spin-polarised): 46 s on 4 vCPUs (Intel Xeon).", "r²SCAN single point, 12 runs: from 12 s (20 atoms, 120 k-points, light settings) to 82 s (40 atoms, 60 k-points, spin-polarised, light settings) on 16 vCPUs (Intel Xeon), summing to 8.3 min.", "r²SCAN relaxation, 2 runs (20 atoms): 25 s (140 k-points, 5 steps) and 31 s (320 k-points, 4 steps) on 16 vCPUs.", "r²SCAN single point with band energies (20 atoms, 168 k-points, bands at 251 k-points): 23 s on 16 vCPUs (AMD EPYC).", "Together these used 2.6 vCPU-hours."]}}